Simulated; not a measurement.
{"formula": "C11H15ClN2O2", "space_group": "P2_1/m", "property": "orbital make-up of the electronic states", "method": {"name": "r²SCAN+rVV10, with Löwdin's projections of the states", "program": "our DFT code", "known_error": "In our tests on 61 crystals, our DFT code and VASP agreed within 0.05 eV on a centre and 1 point on a share nine times in ten, but another choice of orbitals often changes a share by 10 to 60% of itself, and typically moves a centre by 0.1 eV, or by 0.3 for an early metal's d and 0.7 for a metal's p."}, "notes": ["Our DFT code projects the states on free atoms' orbitals, made orthogonal by Löwdin's method, and our own script averages over energy, so counts and shares are approximate.", "A shell's centre is the mean energy of the middle 80% of its filled states, over all its element's atoms, and its marks are the means around their 10% and 90% points. Its count includes its share of the bonds, so a formally empty shell has one too.", "Energies are from the valence-band top, and states are counted down to −12 eV. A shell may have gaps between its marks, so its centre is a mean and needn't be a level. Weight in a distant band can pull a mark far out, and the centre too.", "The shares of the highest filled and the lowest empty state are means over any states that are degenerate with them. Those within 0.3 eV can differ, since a flatter band nearby can outweigh that state.", "The rest of the states lies in shells that aren't named, such as most elements' outer s, or in no orbital, as between the atoms."], "caution": "Some of these results are doubtful; see the notes after them.", "structure": {"cell": {"a": 9.146, "b": 6.487, "c": 9.386, "beta": 102.15}, "sites": [["C", "2e", 0.0553, 0.25, 0.4802], ["C", "2e", 0.0744, 0.25, 0.6359], ["C", "2e", 0.2521, 0.25, 0.885], ["C", "2e", 0.423, 0.25, 0.9203], ["C", "2e", 0.6633, 0.25, 0.6645], ["C", "2e", 0.7877, 0.25, 0.4482], ["C", "2e", 0.7992, 0.25, 0.6005], ["C", "2e", 0.9127, 0.25, 0.3898], ["C", "2e", 0.9404, 0.25, 0.6889], ["C", "4f", 0.1984, 0.0538, 0.9494], ["H", "2e", 0.2952, 0.25, 0.6701], ["H", "2e", 0.4642, 0.25, 0.0381], ["H", "2e", 0.6943, 0.25, 0.7831], ["H", "2e", 0.9049, 0.25, 0.2735], ["H", "2e", 0.9473, 0.25, 0.805], ["H", "4f", 0.0783, 0.0287, 0.9153], ["H", "4f", 0.226, 0.0639, 0.0682], ["H", "4f", 0.2555, 0.5795, 0.9155], ["H", "4f", 0.4059, 0.6146, 0.3719], ["H", "4f", 0.466, 0.1131, 0.8753], ["O", "2e", 0.1529, 0.25, 0.2737], ["O", "2e", 0.308, 0.25, 0.4826], ["N", "2e", 0.1776, 0.25, 0.4084], ["N", "2e", 0.2105, 0.25, 0.7245], ["Cl", "2e", 0.6117, 0.25, 0.3339]], "relaxed_in": "r²SCAN+rVV10", "starting_structure": "a measured one from the Crystallography Open Database"}, "values": {"filled_shells": {"C 2p": {"electrons_per_atom": 2.8, "centre_eV": -5.19, "lower_mark_eV": -9.2, "upper_mark_eV": -2.1}, "H 1s": {"electrons_per_atom": 0.6, "centre_eV": -5.34, "lower_mark_eV": -9.4, "upper_mark_eV": -3.4}, "O 2p": {"electrons_per_atom": 4.4, "centre_eV": -3.9, "lower_mark_eV": -8.7, "upper_mark_eV": -1.7}, "N 2p": {"electrons_per_atom": 2.8, "centre_eV": -6.66, "lower_mark_eV": -10.0, "upper_mark_eV": -1.0}, "Cl 3p": {"electrons_per_atom": 5.1, "centre_eV": -3.61, "lower_mark_eV": -7.0, "upper_mark_eV": -2.0}}, "shares_within_0.3_eV_of_the_valence_band_top_percent": {"C 2p": 51, "N 2p": 31, "Cl 3p": 9, "O 2p": 7, "H 1s": 1, "the rest": 2}, "shares_within_0.3_eV_of_the_conduction_band_bottom_percent": {"O 2p": 37, "C 2p": 30, "N 2p": 29, "H 1s": 2, "the rest": 3}, "shares_of_the_highest_filled_state_percent": {"C 2p": 57, "N 2p": 21, "Cl 3p": 15, "O 2p": 6, "the rest": 1}, "shares_of_the_lowest_empty_state_percent": {"O 2p": 40, "C 2p": 28, "N 2p": 28, "H 1s": 2, "the rest": 2}}, "ground_state": {"method": "r²SCAN+rVV10", "program": "our DFT code", "energy_above_hull_meV_per_atom": 282, "magnetic_order": "none"}, "notes_on_the_results": {"notes": ["What a shell has below the lowest energy that is counted, as in the 2s bands of N, O and F, is left out, so its count can be short. That limit may run through a band here, so the marks and centres of N 2p may depend on it.", "The remaining notes are on the crystal's structure and ground state.", "Its volume ends 8% smaller than in the measured structure from which it began. The calculation leaves out thermal and zero-point expansion.", "In our tests on crystals of molecules, so narrow a gap in r²SCAN+rVV10 was typically 25 to 40% narrower than HSE06's, which may itself be too narrow."]}, "run_times": {"this_property": ["Our DFT code, r²SCAN+rVV10 single point with density of states (62 atoms, 36 k-points, 378-point k-mesh for the density of states): 84 s on 16 vCPUs (AMD EPYC)."]}}